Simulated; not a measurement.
{"subject": "Segregation of C as an interstitial to the (211) twin boundary of WSi2 (C11b)", "series": ["Guests as interstitials at the (211) twin boundary of WSi2 (C11b), in which the guest changes", "C as an interstitial at the grain boundaries of WSi2 (C11b), in which the boundary changes"], "method": "Plane-wave PAW r²SCAN, at a cutoff of 390 eV, with no spin–orbit coupling, zero-point energy or entropy. The periodic cell has 162 sites and one guest for every 0.85 nm² of the boundary, 8.4 Å from its images. Its size is fixed, and its second boundary, whose atoms are held, is 12.9 Å away. The learned potential PET-MAD proposed forms at the boundary from 66 starts. r²SCAN relaxed 6 of those forms, mostly the likeliest to be lowest. The perfect crystal, in a cell of 81 sites, was searched likewise. Throughout, the perfect crystal included, the guest is an added atom. It may prefer another sort of site, which isn't compared here. A guest beside a vacancy wasn't tried, and a large one may lie lower there. Relaxations ran to 0.015 eV/Å, looser than the program's default, on 4 k-points with a Gaussian smearing of 0.25 eV. Each energy is a single point on 27 k-points, at a smearing of 0.15 eV, with a search for lower electronic states, extrapolated to no smearing. In those the program solves a few k-points and interpolates to the rest, which isn't its default, and the search's trials take a coarser mesh. The other cells' meshes are about as dense. The other methods are such single points on r²SCAN's lowest structures, scaled to their own volume of WSi2: PBEsol (390 eV, lengths × 0.9988) and RPBE (390 eV, lengths × 1.011). Neighbours are an element's atoms up to 1.25 times as far as its nearest. A segregation energy is a form's energy less that of the guest's lowest form in the perfect crystal, so a negative one means that the boundary binds it. The perfect crystal's two low forms were also relaxed in r²SCAN in a cell of 432 sites, where that method puts the other one lower. That changes its lowest energy by -0.09 eV in r²SCAN, -0.08 eV in PBEsol and -0.11 eV in RPBE, and the segregation energies count from there. Whether the guest would dissolve or precipitate isn't tested.", "known_errors": "In our tests on 6 cases in conducting compounds, twice the area moved the lowest segregation energy by 0.03 eV on average (3% of the mean size, and at most 0.05 eV), and the change in the work of separation by 0.02 eV on average (2% of the mean size, and at most 0.03 eV). Harder searches on other potentials found a form over 0.05 eV lower, in the bulk or at the boundary, in 1 of 20 random cases, and on the faces in 1 of 20. The wider cells were of NiAl, RuAl and TiN, the searches were in those, ZrN and TaN, and neither had a silicide or an antisite. An added guest in a conducting compound has many forms. In MoSi2 and WSi2 a defect's energy can converge slowly with the cell's size. So a weak binding's sign may differ at a lower coverage. ", "lab_check": "Too few measurements could be compared to pass or fail our segregation energies in conducting compounds. Against the only one, a loosely measured free energy in NiAl, r²SCAN bound the guest too strongly, by 438% of the measured size.", "clean_boundary": {"method": "r²SCAN", "crystal": "C11b", "disorientation_deg": 42.16, "energy_J_m2": 1.596, "excess_volume_A": 0.22, "work_of_separation_J_m2": 3.33, "roomiest_hole_radius_A": 2.23, "roomiest_hole_radius_in_the_bulk_A": 1.74, "repeat_in_coincidence_cells": 1, "found_by": "A search of 1,173 trials on interatomic potentials, ranked by the learned PET-MAD, varied the grains' slide, the boundary's number of atoms and its repeat, at the crystal's composition. r²SCAN relaxed the lowest candidates, and this is the lowest of those that ended soundly, or the simplest that ties with it."}, "in_the_perfect_crystal": [{"form": "interstitial", "r²SCAN": {"nearest_site_of_the_clean_cell_A": 1.63, "guest_to_neighbours_A": {"Si": [1.83, 1.83, 1.95], "W": [2.01, 2.19]}, "guest_Voronoi_volume_A3": 8.4, "largest_move_of_the_host_A": 0.24, "guest_Bader_charge_e": -2.63}}, {"form": "interstitial", "r²SCAN": {"nearest_site_of_the_clean_cell_A": 1.61, "guest_to_neighbours_A": {"W": [1.89, 1.89], "Si": [2.12, 2.12, 2.12, 2.12]}, "guest_Voronoi_volume_A3": 8.6, "largest_move_of_the_host_A": 0.28, "guest_Bader_charge_e": -2.21, "above_the_lowest_eV": 0.1}}], "at_the_boundary": [{"form": "interstitial, on the plane", "such_places_per_nm2": 3.51, "r²SCAN": {"nearest_site_of_the_clean_cell_A": 1.29, "guest_to_neighbours_A": {"Si": [1.82, 1.87, 1.89], "W": [2.3, 2.31, 2.62]}, "guest_Voronoi_volume_A3": 10.3, "largest_move_of_the_host_A": 0.78, "guest_Bader_charge_e": -2.61, "segregation_energy_eV": -2.8}}, {"form": "interstitial, on the plane", "such_places_per_nm2": 3.51, "r²SCAN": {"nearest_site_of_the_clean_cell_A": 1.46, "guest_to_neighbours_A": {"Si": [1.86, 1.9, 1.95], "W": [2.09, 2.13]}, "guest_Voronoi_volume_A3": 9.7, "largest_move_of_the_host_A": 0.71, "guest_Bader_charge_e": -2.56, "segregation_energy_eV": -2.71}}, {"form": "interstitial, 1.0 Å from the plane", "such_places_per_nm2": 7.02, "r²SCAN": {"nearest_site_of_the_clean_cell_A": 1.21, "guest_to_neighbours_A": {"Si": [1.82, 1.96], "W": [2.06, 2.21, 2.44]}, "guest_Voronoi_volume_A3": 10.4, "largest_move_of_the_host_A": 0.67, "guest_Bader_charge_e": -2.03, "segregation_energy_eV": -2.53}}, {"form": "interstitial, on the plane", "such_places_per_nm2": 3.51, "r²SCAN": {"nearest_site_of_the_clean_cell_A": 2.07, "guest_to_neighbours_A": {"Si": [2.02, 2.03, 2.5], "W": [2.11, 2.11, 2.23]}, "guest_Voronoi_volume_A3": 9.3, "largest_move_of_the_host_A": 0.27, "guest_Bader_charge_e": -1.83, "segregation_energy_eV": -1.98}}, {"form": "interstitial, 0.8 Å from the plane", "such_places_per_nm2": 7.02, "r²SCAN": {"nearest_site_of_the_clean_cell_A": 1.33, "guest_to_neighbours_A": {"Si": [1.77, 1.9, 2.14], "W": [2.28, 2.33, 2.51]}, "guest_Voronoi_volume_A3": 9.9, "largest_move_of_the_host_A": 0.47, "guest_Bader_charge_e": -2.28, "segregation_energy_eV": -1.78}}], "lowest_form": {"segregation_energy_eV": {"r²SCAN": -2.8, "PBEsol": -2.44, "RPBE": -2.32}, "agreement": "The methods agree on the sign. In r²SCAN, PBEsol and RPBE the boundary binds the guest. They span 0.48 eV, or 17% of the largest."}, "cohesion": {"method": "The cell is parted at the weakest cut that was found for the clean boundary (others may be as weak) by 13 Å of vacuum, with a dipole correction, and relaxed. The change in the work of separation is the guest's energy on the faces less that in its lowest form at the boundary (Rice and Wang's measure), so a positive one strengthens it and a negative one embrittles it. This is ideal brittle parting, with no plasticity, and it matters only as far as the guest gathers there. r²SCAN relaxed 3 of the potential's forms on the faces.", "lab_check": "Too few measurements could be compared to pass or fail our changes to cohesion in conducting compounds. r²SCAN had the right sign for 0 of 2 guests that mechanical tests find to strengthen NiAl's boundaries, or for 2 of 2 with the guest left where the cut finds it. No other compound was checked.", "with_the_guest_in_its_lowest_form_on_or_just_under_either_face": {"form": "added, 0.3 Å beyond the outermost plane of a face that ends in Si", "r²SCAN": {"guest_to_neighbours_A": {"Si": [1.79, 1.82], "W": [2.19, 2.36]}, "largest_move_of_the_host_A": 0.57, "guest_Bader_charge_e": -2.28, "change_in_work_function_eV": 0.04, "segregation_energy_eV": -3.97}, "change_in_work_of_separation_eV_per_guest": {"r²SCAN": -1.17, "PBEsol": -1.18, "RPBE": -1.19}, "at_this_coverage": {"r²SCAN": {"J_m2": -0.22, "percent_of_the_clean_work": -6.6}}, "agreement": "The methods agree on the sign. In r²SCAN, PBEsol and RPBE it lowers the work of separation of the boundary. They span 0.02 eV, or 2% of the largest."}, "with_the_guest_left_where_that_cut_finds_it": {"form": "added, 0.2 Å beneath the outermost plane of a face that ends in Si", "r²SCAN": {"guest_to_neighbours_A": {"Si": [1.78, 1.79], "W": [2.18, 2.6]}, "largest_move_of_the_host_A": 0.25, "guest_Bader_charge_e": -2.22, "change_in_work_function_eV": 0.24, "segregation_energy_eV": -3.5}, "change_in_work_of_separation_eV_per_guest": {"r²SCAN": -0.7, "PBEsol": -0.69, "RPBE": -0.77}, "at_this_coverage": {"r²SCAN": {"J_m2": -0.13, "percent_of_the_clean_work": -3.9}}, "agreement": "The methods agree on the sign. In r²SCAN, PBEsol and RPBE it lowers the work of this parting, which isn't the easiest. They span 0.08 eV, or 10% of the largest."}}, "structure": {"about": "The lowest form at the boundary, relaxed in r²SCAN, in Å, from the guest outwards. The boundary is normal to z.", "cell": [[9.336, 3.967, 0.0], [-2.873, 7.935, 0.0], [0.0, 0.0, 25.862]], "atoms": "C 0.00 0.00 0.00; Si 1.65 0.45 -0.64; Si -0.76 -1.05 1.35; Si -0.80 -1.08 -1.33; W -0.70 1.54 1.56; W -0.69 1.54 -1.58; W 1.43 -2.19 -0.03; Si 0.12 -0.07 3.43; Si 1.51 2.88 1.18; Si -2.84 0.19 2.00; Si 0.07 -0.09 -3.48; Si 2.21 -1.24 2.42; Si -2.85 0.20 -2.03; Si 1.50 2.98 -1.18; Si 2.22 -1.28 -2.48; Si -0.99 -3.43 0.01; Si 3.54 -0.82 0.04; Si -1.65 3.25 0.00; Si -3.76 -0.73 -0.01; W 2.23 1.29 -2.93; W 2.26 1.31 2.97; W 0.10 -2.65 2.96; W 0.09 -2.64 -2.99; W -3.60 1.75 -0.02; W -2.82 -2.41 1.57; W 3.65 1.72 -0.02; W -2.83 -2.42 -1.60; Si 0.08 2.46 3.86; Si 0.07 2.46 -3.89; Si -2.82 2.73 2.44; Si -0.64 4.14 2.00; Si -2.84 2.73 -2.46; Si -2.09 -1.51 3.88; Si -0.66 4.14 -2.03; Si -2.10 -1.51 -3.91; Si 4.38 0.17 2.03; Si 4.40 0.14 -2.03; W -2.07 1.07 4.34; W -2.08 1.07 -4.36; W 4.37 -2.44 -1.60; W 4.39 -2.46 1.58; Si 3.34 4.46 0.03; Si 0.80 -1.78 5.26; Si 2.26 3.87 3.42; Si 0.79 -1.78 -5.30; Si 2.26 3.88 -3.44; Si 2.96 -0.36 4.84; Si -2.05 -4.05 3.42; Si 4.35 2.73 2.45; Si 4.35 2.72 -2.47; Si 2.95 -0.36 -4.86; Si -2.06 -4.05 -3.44; Si -2.79 -4.99 1.19; Si -2.78 -5.00 -1.20; W 0.80 0.79 5.76; W 0.80 0.80 -5.78; W -4.94 1.32 2.95; W -4.95 1.32 -2.98; W 2.96 -2.91 4.34; W 2.96 -2.92 -4.37; Si -2.06 3.61 4.84; Si -2.07 3.61 -4.87; Si -1.35 -0.60 6.23; Si 2.95 2.19 5.27; Si -4.22 -0.35 4.84; Si -1.36 -0.60 -6.26; Si -4.23 -0.35 -4.86; Si 2.95 2.18 -5.32; Si 5.11 -1.52 3.86; Si 5.10 -1.52 -3.89; W -1.35 -3.17 5.76; W -4.22 -2.91 4.34; W -1.37 -3.17 -5.78; W -4.24 -2.91 -4.36; Si -1.36 1.93 6.69; Si -4.23 2.19 5.27; Si 0.81 3.36 6.23; Si -1.36 1.93 -6.72; Si -4.24 2.19 -5.29; Si 0.80 3.36 -6.26; Si -3.51 -2.04 6.70; Si -3.52 -2.04 -6.72; Si 1.53 -0.86 7.66; Si 1.52 -0.87 -7.69; Si 3.67 -2.04 6.69; Si 3.67 -2.04 -6.72; W -3.50 0.53 7.15; W -3.51 0.53 -7.18; W 2.96 4.76 5.76; W 2.95 4.76 -5.78; W 3.68 0.53 7.16; W 1.52 -3.43 7.16; W 3.67 0.53 -7.18; W 1.52 -3.44 -7.18; Si 1.52 1.68 8.08; Si 1.51 1.68 -8.12; Si -0.64 -2.29 8.08; Si -0.65 -2.29 -8.11; Si -3.50 -4.57 6.23; Si -3.51 -4.57 -6.26; W -0.63 0.26 8.58; W -0.64 0.26 -8.60; Si 3.68 3.10 7.66; Si 3.68 3.10 -7.69; Si -0.63 -4.83 7.66; Si -0.63 -4.83 -7.68; Si -0.63 2.84 9.06; Si -0.63 2.84 -9.09; Si -2.78 -1.13 9.06; Si -2.79 -1.13 -9.09; W 1.52 4.23 8.58; W 1.52 4.23 -8.61; W -2.79 -3.70 8.58; W -2.79 -3.70 -8.60; Si -2.81 1.40 9.50; Si -5.67 1.68 8.08; Si -2.82 1.40 -9.53; Si -5.67 1.68 -8.11; Si 2.21 -2.56 9.50; Si 2.21 -2.56 -9.53; Si 4.40 -1.13 9.06; Si 4.40 -1.13 -9.09; W 2.23 0.01 9.96; W 2.22 0.01 -9.99; Si 4.37 1.40 9.50; Si 0.12 -1.40 10.48; Si 4.37 1.40 -9.53; Si 0.12 -1.40 -10.51; W 0.07 -3.96 9.96; W 0.07 -3.96 -9.99; Si 0.10 1.14 10.93; Si 0.10 1.14 -10.95; Si 2.27 2.57 10.48; Si 2.27 2.57 -10.51; W -4.95 0.01 9.96; W -4.96 0.01 -9.99; Si -2.06 -2.82 10.93; Si -2.06 -2.82 -10.95; W -2.06 -0.23 11.35; W -2.06 -0.23 -11.38; Si -2.04 -5.37 10.48; W 0.10 3.74 11.35; Si -2.04 -5.37 -10.51; W 0.10 3.74 -11.38; Si -2.09 2.35 11.70; Si -2.09 2.35 -11.73; Si 2.94 -1.61 11.70; Si 2.94 -1.61 -11.73; Si 2.25 5.11 10.93; Si 2.25 5.11 -10.95; W 5.13 -0.23 11.35; W 5.13 -0.23 -11.38; Si -4.24 -1.61 11.70; Si -4.24 -1.61 -11.73; W 0.89 -0.42 12.92; Si -1.09 -1.89 12.92; Si 1.06 2.08 12.92; Si 1.14 -3.16 12.92; Si 3.29 0.81 12.92; Si -3.89 0.81 12.92; W -1.27 -4.39 12.92; W 3.04 3.55 12.92; Si -3.25 -5.86 12.92"}, "run_times": ["relaxations with the learned potential PET-MAD, which propose the guest's sites, 3 runs (81 to 162 atoms): 133 to 421 s each on 16 vCPUs (AMD EPYC).", "r²SCAN relaxation, 23 runs (81 to 163 atoms): 64 to 677 s each on 8 vCPUs (AMD EPYC, Intel Xeon).", "r²SCAN single point, with a search for lower electronic states, in the DFT code, 5 runs (81 to 82 atoms): 222 to 390 s each on 8 vCPUs (AMD EPYC, Intel Xeon).", "PBEsol stresses of the perfect crystal, for its lattice, in the DFT code (3 atoms): 22 s on 16 vCPUs (AMD EPYC).", "PBEsol single point, with a search for lower electronic states, in the DFT code, 4 runs (81 to 82 atoms): 93 to 172 s each on 8 vCPUs (AMD EPYC, Intel Xeon).", "RPBE stresses of the perfect crystal, for its lattice, in the DFT code (3 atoms): 25 s on 16 vCPUs (AMD EPYC).", "RPBE single point, with a search for lower electronic states, in the DFT code, 4 runs (81 to 82 atoms): 115 to 187 s each on 8 vCPUs (AMD EPYC, Intel Xeon).", "r²SCAN single point, with a search for lower electronic states, in the DFT code, 9 runs (162 to 163 atoms): 408 to 1,022 s each on 16 vCPUs (AMD EPYC).", "PBEsol single point, with a search for lower electronic states, in the DFT code, 2 runs (162 to 163 atoms): 244 to 330 s each on 16 vCPUs (AMD EPYC).", "RPBE single point, with a search for lower electronic states, in the DFT code, 2 runs (162 to 163 atoms): 324 to 346 s each on 16 vCPUs (AMD EPYC).", "PBEsol single point, with a search for lower electronic states, in the DFT code, 3 runs (162 to 163 atoms): 22 to 29 s each on one H200.", "RPBE single point, with a search for lower electronic states, in the DFT code, 3 runs (162 to 163 atoms): 24 to 30 s each on one H200.", "r²SCAN relaxation, 2 runs (433 atoms): 15 to 18 s each on one H100.", "r²SCAN single point, with a search for lower electronic states, in the DFT code, 3 runs (432 to 433 atoms): 44 to 61 s each on one H100.", "PBEsol single point, with a search for lower electronic states, in the DFT code, 3 runs (432 to 433 atoms): 25 to 32 s each on one H100.", "RPBE single point, with a search for lower electronic states, in the DFT code, 3 runs (432 to 433 atoms): 25 to 35 s each on one H100."]}